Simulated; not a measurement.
{"formula": "Ni3CrSe2S2", "space_group": "Cmm2", "property": "Bader charges", "method": {"name": "r²SCAN, with Bader's analysis of the density", "program": "our DFT code", "known_error": "In our tests on over 100 crystals, our DFT code's and VASP's mean charges of an element differed by 0.01 e in the median, and by about 0.3 e at most, in perchlorates, where our DFT code's match a calculation with all the electrons."}, "notes": ["A Bader charge is not an oxidation state: in a salt it's usually smaller, and in an alloy it also counts how the atoms share the space.", "Our own script averages the atoms' charges, and gives any maximum of the density on a bond between two like atoms of a non-metal or metalloid to those atoms.", "Electrons between the atoms, as in an electride, count as an atom's unless the density has a maximum there.", "The remaining notes are on the crystal's structure and ground state.", "Without a U, r²SCAN can turn an insulating sulfide or selenide with moments into a metal, as r²SCAN did GaV₄S₈ in our tests, though most such metals had no gap in HSE06 either.", "r²SCAN can give a metal moments that are too large, or that the real one lacks, and can choose the wrong order."], "caution": "The crystal's structure or ground state is in some doubt; see the notes after the results.", "values": {"mean_charges_e": {"Ni": 0.43, "Cr": 1.07, "Se": -0.49, "S": -0.69}, "mean_basin_volumes_Å3": {"Ni": 13.0, "Cr": 9.7, "Se": 26.3, "S": 23.1}}, "structure": {"cell": {"a": 7.531, "b": 7.418, "c": 5.278}, "sites": [["Ni", "2a", 0, 0, 0], ["Ni", "4c", 0.25, 0.25, 0.475], ["Cr", "2a", 0, 0, 0.4933], ["Se", "4e", 0, 0.2549, 0.7401], ["S", "4d", 0.2321, 0, 0.254]], "relaxed_in": "r²SCAN", "starting_structure": "a calculated one from the Open Quantum Materials Database"}, "ground_state": {"method": "r²SCAN", "program": "our DFT code", "energy_above_hull_meV_per_atom": 83, "magnetic_order": "ferrimagnetic", "kind_of_order_is_decided_in_this_method": false}, "notes_on_the_results": {"notes": ["The remaining notes are on the crystal's structure and ground state.", "The magnetic order is undecided, since the lowest states are too close to rank with confidence."]}, "run_times": {"this_property": ["Our DFT code, r²SCAN single point with Bader charges (8 atoms, 600 k-points, spin-polarised): 69 s on 16 vCPUs (AMD EPYC)."]}}